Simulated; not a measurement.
{"formula": "Ti3Nb", "space_group": "Amm2", "property": "magnetic ground state among collinear orders", "method": {"name": "r²SCAN", "program": "dft", "known_error": "On metals with no moment on V to Ni or in an f shell in our tests, it told rightly whether a magnet has a net moment or is an antiferromagnet in 4 of 7, gave moments to 7 of 18 that have no magnetic order, and made weak magnets' moments several times too large. Its competing phases and elements may have used any of our builds. Put on one zero, their energies agreed within 0.13 meV per atom in nine of ten, but about one magnetic run in fifty ended in another state."}, "notes": ["The moments are spins alone, and a site's is that within a sphere whose radius is about 0.4 of its atom's shortest bond.", "A label such as Ti1 counts that element's sites, in the structure's order."], "caution": "Some of these results are doubtful; see the notes after them.", "structure": {"cell": {"a": 8.927, "b": 3.269, "c": 4.806}, "sites": [["Ti", "2a", 0, 0, 0], ["Ti", "4c", 0.2474, 0, 0.4082], ["Nb", "2b", 0.5, 0, 0.9682]], "relaxed_in": "r²SCAN", "starting_structure": "a calculated one from the Alexandria database"}, "values": {"magnetic_order": "antiferromagnetic", "kind_of_order_is_decided_in_this_method": true, "net_moment_μB_per_formula_unit": 0.0, "site_moments_μB": {"Ti1": [0.56, -0.56], "Ti2": [0.35, -0.35], "Nb": [0.19, -0.19]}, "list_of_orders": [{"order": "the ground state's order (spins opposed in none of the Ti1–Ti2 pairs at 2.81 Å and all of the Ti1–Ti1 pairs at 2.89 Å)", "energy_meV_per_magnetic_atom": -3.2}, {"order": "spins opposed in half of the Ti1–Ti2 pairs at 2.81 Å and half of the Ti1–Ti1 pairs at 2.89 Å (0.3 μB on Ti and no moment on Nb)", "energy_meV_per_magnetic_atom": -1.3}, {"order": "no moments", "energy_meV_per_magnetic_atom": 0}]}, "ground_state": {"method": "r²SCAN", "program": "dft", "energy_above_hull_meV_per_atom": 67}, "notes_on_the_results": {"notes": ["By their coarse meshes of k-points, the list's energies can be several meV off.", "Learned potentials relaxed some other structures of this formula and put them higher, and DFT didn't calculate them, so one may still be lower.", "Spins are parallel out to 2.78 Å, and opposed in all of the Ti1–Ti1 pairs at 2.91 Å and in all of the Ti2–Ti2 pairs at 2.91 Å. The spins form alternating (001) layers, 2.4 Å apart. DFT often gives a metal weak moments that the real one lacks, so this one's may not be real.", "This is the lowest state found from 15 collinear starts. The list's distances and energies, per Ti, are from rougher runs with fewer k-points, on the structure to which parallel spins first relaxed. With the two compared states relaxed and with the full k-points, this state lies 4.9 meV per Ti below the state without moments."]}}